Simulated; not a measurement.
{"series": "Interstitials at interface 1, in a stack of amorphous Al₂O₃ between TaN(001) electrodes with 4.8 more O per nm², by the element", "what_changes": "the element", "about": "These values are gathered from the members' own records, and the series may have further members that aren't given here. A pair of members is compared in the methods that have both. The methods disagree on it if two put it in opposite orders, each by more than any stated margin, and it's otherwise too close to tell if one is within that margin. Signs are counted likewise. A percentage is null where the mean size is within the margin. Agreement between methods doesn't show that they're right.", "quantities": [{"quantity": "the formation energy at the electrode's Fermi level, with atoms from their elements, in eV", "methods_and_checks": ["Plane-wave PAW DFT, with waves that fade out about a cutoff of 510 eV and end at 561, a shifted 2×2×1 k-mesh and 0.2 eV of Gaussian smearing, extrapolated to none. The meta-GGA r²SCAN relaxed all the atoms, and so did the screened hybrid HSE06 for a defect that was put over 3.5 Å into the oxide. The other values, with the meta-GGA LAK's and the GGA PBEsol's, are single points on r²SCAN's structures. Each functional's last run had a search for lower electronic states, and a free spin unless a note says otherwise. A hybrid gives the oxide the widest gap of these, and is the least suited to the metal. Against 10 measured barriers for electrons, in stacks with stoichiometric interfaces, HSE06 was 1.34 eV off on average (42% of their size), mostly too low. That failed our check, as it did no better between like cases than predicting no change. Against 8 measured barriers for electrons, in stacks with oxidised interfaces, HSE06 was 0.80 eV off on average (25% of their size), mostly too low. That failed our check, as it did no better between like cases than predicting no change. A defect's shift of the barrier had the measured sign in 9 of 9 cases in HSE06, as a median over sites, though 7 of those medians were under 0.1 eV. No formation energy or size of a shift was checked. The cell is neutral, so any charge on the defect comes from the electrodes, whose Fermi level sets it. Every value is for this cell's 8.0 × 10¹³ defects per cm², with no correction to a lone defect. Inside the oxide that density favours smaller charges, lowers a positive defect's levels and raises a negative one's. No value has vibrations or temperature. In r²SCAN this glass's bands lie about 0.4 eV higher in its middle than near its faces, which a charged defect feels, and which the given edges average out. "], "members": [{"member": "F, 2.0 Å from the electrode's outer plane at interface 1", "note": "The barrier's shift is this form's, and not the defect's in general. In r²SCAN another form, in which no atom has left its site, is 0.03 eV higher, and at this cell's density shifts it by +0.44 eV instead of +0.12.", "HSE06": -3.03, "LAK": -3.26, "r²SCAN": -3.24, "PBEsol": -2.85}, {"member": "N, in the electrode's outer plane at interface 1", "note": "The barrier's shift is this form's, and not the defect's in general. In r²SCAN another form, in which no atom has left its site, is 0.05 eV higher, and at this cell's density shifts it by +0.28 eV instead of +0.17.", "HSE06": 1.23, "LAK": 1.16, "r²SCAN": 0.99, "PBEsol": 1.01}, {"member": "O, 1.7 Å from the electrode's outer plane at interface 1", "note": "The barrier's shift is this form's, and not the defect's in general. In r²SCAN another form, in which no atom has left its site, is 0.66 eV higher, and at this cell's density shifts it by +0.71 eV instead of +0.40.", "HSE06": -2.37, "LAK": -2.96, "r²SCAN": -2.9, "PBEsol": -2.69}], "agreement": {"margin": 0.05, "all methods": {"on_each_member's_sign": {"agree": 3, "disagree": 0}, "on_each_pair's_order": {"agree": 3, "disagree": 0}}, "LAK against HSE06": {"on_each_member's_sign": {"agree": 3, "disagree": 0}, "on_each_pair's_order": {"agree": 3, "disagree": 0}, "mean_difference": -0.297, "mean_absolute_difference_as_percent_of_the_mean_size": 13.4, "mean_absolute_difference_in_changes_between_members_as_percent_of_their_mean_size": 12.2}, "r²SCAN against HSE06": {"on_each_member's_sign": {"agree": 3, "disagree": 0}, "on_each_pair's_order": {"agree": 3, "disagree": 0}, "mean_difference": -0.327, "mean_absolute_difference_as_percent_of_the_mean_size": 14.8, "mean_absolute_difference_in_changes_between_members_as_percent_of_their_mean_size": 7.5}, "PBEsol against HSE06": {"on_each_member's_sign": {"agree": 3, "disagree": 0}, "on_each_pair's_order": {"agree": 3, "disagree": 0}, "mean_difference": -0.12, "mean_absolute_difference_as_percent_of_the_mean_size": 10.9, "mean_absolute_difference_in_changes_between_members_as_percent_of_their_mean_size": 11.7}}}, {"quantity": "the shift of the electron barrier at the nearer interface, in eV", "methods_and_checks": ["Plane-wave PAW DFT, with waves that fade out about a cutoff of 510 eV and end at 561, a shifted 2×2×1 k-mesh and 0.2 eV of Gaussian smearing, extrapolated to none. The meta-GGA r²SCAN relaxed all the atoms, and so did the screened hybrid HSE06 for a defect that was put over 3.5 Å into the oxide. The other values, with the meta-GGA LAK's and the GGA PBEsol's, are single points on r²SCAN's structures. Each functional's last run had a search for lower electronic states, and a free spin unless a note says otherwise. A hybrid gives the oxide the widest gap of these, and is the least suited to the metal. Against 10 measured barriers for electrons, in stacks with stoichiometric interfaces, HSE06 was 1.34 eV off on average (42% of their size), mostly too low. That failed our check, as it did no better between like cases than predicting no change. Against 8 measured barriers for electrons, in stacks with oxidised interfaces, HSE06 was 0.80 eV off on average (25% of their size), mostly too low. That failed our check, as it did no better between like cases than predicting no change. A defect's shift of the barrier had the measured sign in 9 of 9 cases in HSE06, as a median over sites, though 7 of those medians were under 0.1 eV. No formation energy or size of a shift was checked. The cell is neutral, so any charge on the defect comes from the electrodes, whose Fermi level sets it. Every value is for this cell's 8.0 × 10¹³ defects per cm², with no correction to a lone defect. Inside the oxide that density favours smaller charges, lowers a positive defect's levels and raises a negative one's. No value has vibrations or temperature. In r²SCAN this glass's bands lie about 0.4 eV higher in its middle than near its faces, which a charged defect feels, and which the given edges average out. "], "members": [{"member": "F, 2.0 Å from the electrode's outer plane at interface 1", "note": "The barrier's shift is this form's, and not the defect's in general. In r²SCAN another form, in which no atom has left its site, is 0.03 eV higher, and at this cell's density shifts it by +0.44 eV instead of +0.12.", "HSE06": 0.12, "LAK": 0.12, "r²SCAN": 0.12, "PBEsol": 0.11}, {"member": "N, in the electrode's outer plane at interface 1", "note": "The barrier's shift is this form's, and not the defect's in general. In r²SCAN another form, in which no atom has left its site, is 0.05 eV higher, and at this cell's density shifts it by +0.28 eV instead of +0.17.", "HSE06": 0.17, "LAK": 0.18, "r²SCAN": 0.17, "PBEsol": 0.16}, {"member": "O, 1.7 Å from the electrode's outer plane at interface 1", "note": "The barrier's shift is this form's, and not the defect's in general. In r²SCAN another form, in which no atom has left its site, is 0.66 eV higher, and at this cell's density shifts it by +0.71 eV instead of +0.40.", "HSE06": 0.4, "LAK": 0.4, "r²SCAN": 0.4, "PBEsol": 0.38}], "agreement": {"margin": 0.02, "all methods": {"on_each_member's_sign": {"agree": 3, "disagree": 0}, "on_each_pair's_order": {"agree": 3, "disagree": 0}}, "LAK against HSE06": {"on_each_member's_sign": {"agree": 3, "disagree": 0}, "on_each_pair's_order": {"agree": 3, "disagree": 0}, "mean_difference": 0.00333, "mean_absolute_difference_as_percent_of_the_mean_size": 1.4, "mean_absolute_difference_in_changes_between_members_as_percent_of_their_mean_size": 3.6}, "r²SCAN against HSE06": {"on_each_member's_sign": {"agree": 3, "disagree": 0}, "on_each_pair's_order": {"agree": 3, "disagree": 0}, "mean_difference": 0.0, "mean_absolute_difference_as_percent_of_the_mean_size": 0.0, "mean_absolute_difference_in_changes_between_members_as_percent_of_their_mean_size": 0.0}, "PBEsol against HSE06": {"on_each_member's_sign": {"agree": 3, "disagree": 0}, "on_each_pair's_order": {"agree": 3, "disagree": 0}, "mean_difference": -0.0133, "mean_absolute_difference_as_percent_of_the_mean_size": 5.8, "mean_absolute_difference_in_changes_between_members_as_percent_of_their_mean_size": 3.6}}}]}